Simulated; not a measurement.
{"formula": "Ni8As2P", "space_group": "Immm", "property": "relaxed structure and formation energy", "method": {"name": "r²SCAN", "program": "dft", "known_error": "On compounds other than oxides and halides in our tests, it missed measured formation enthalpies by 0.06 eV per atom and volumes by 1.6% on average. Its competing phases and elements may have used any of our builds. Put on one zero, their energies agreed within 0.13 meV per atom in nine of ten, but about one magnetic run in fifty ended in another state."}, "notes": ["A learned potential took the relaxation's first steps, and DFT finished it. No distortion of lower symmetry was looked for, except any that an order of spins or orbitals brings, so the crystal may be unstable against one.", "The hull is built from a list of measured and predicted phases of these elements, in the same method. Most of those were relaxed by a learned potential and then loosely by DFT, which in a few left the potential's cell as it was.", "In our tests the cohesive energies of 22 transition metals missed by 0.4 eV per atom on average, and a compound carries its elements' errors in proportion.", "The states at the Fermi level are averaged over about 0.1 eV.", "A label such as Ni1 counts that element's sites, in the structure's order."], "values": {"formation_energy_eV_per_atom": -0.209, "energy_above_hull_meV_per_atom": 89, "cohesive_energy_eV_per_atom": 4.42, "band_gap_eV": 0.0, "states_at_fermi_level_per_eV_per_atom": 0.58, "unenhanced_sommerfeld_coefficient_mJ_per_K2_per_mol_of_atoms": 1.36, "density_g_per_cm3": 8.6, "volume_Å3_per_atom": 11.42, "magnetic_order": "none", "dimensions_of_bonding": 3, "is_polar": false, "nearest_neighbours_Å": {"Ni–P": 2.25, "Ni–As": 2.3}, "neighbours": {"Ni1": "2 As at 2.30 Å, 7 Ni (2 at 2.45, 4 at 2.50 and 1 at 2.55 Å) and 2 P at 2.72 Å [NiAs₂P₂ tetrahedron, uneven bonds, angles 83 to 114°]", "Ni2": "2 P at 2.25 Å, 9 Ni at 2.45 to 2.71 Å and 2 As at 2.69 Å", "Ni3": "3 As (1 at 2.37 and 2 at 2.41 Å), 1 P at 2.43 Å and 7 Ni at 2.50 to 2.71 Å", "As": "10 Ni at 2.30 to 2.69 Å", "P": "12 Ni (4 at 2.25, 4 at 2.43 and 4 at 2.72 Å) [distorted PNi₁₂ cuboctahedron]"}, "lowest_mixture_of_other_formulas": [{"formula": "Ni12As5", "space_group": "I4/m", "share_of_atoms": 0.618, "formation_energy_eV_per_atom": -0.224, "structure_is_by_analogy": true}, {"formula": "Ni3P", "space_group": "I-4", "share_of_atoms": 0.364, "formation_energy_eV_per_atom": -0.438, "structure_is_from": "the Materials Project"}, {"formula": "Ni", "share_of_atoms": 0.018}], "energy_above_that_mixture_meV_per_atom": 89}, "structure": {"cell": {"a": 3.607, "b": 6.63, "c": 10.509}, "sites": [["Ni", "4g", 0, 0.308, 0], ["Ni", "4i", 0, 0, 0.128], ["Ni", "8l", 0, 0.239, 0.3372], ["As", "4j", 0.5, 0, 0.3174], ["P", "2b", 0, 0.5, 0.5]], "relaxed_in": "r²SCAN", "before_relaxation": {"source": "a calculated one from the Alexandria database", "space_group": "Immm", "cell": {"a": 3.668, "b": 6.709, "c": 10.553}, "sites": [["Ni", "4g", 0, 0.3099, 0], ["Ni", "4i", 0, 0, 0.1272], ["Ni", "8l", 0, 0.238, 0.3381], ["As", "4j", 0.5, 0, 0.3155], ["P", "2b", 0, 0.5, 0.5]]}}, "notes_on_the_results": {"notes": ["Through its 2 As and 2 P, Ni1 shares edges with 8 Ni, and corners with 24 Ni (Ni–As/P–Ni 83 to 180°). Through its 2 As and 2 P, Ni2 shares edges with 11 Ni, and corners with 18 Ni (Ni–P/As–Ni 115 to 180°). Through its 3 As and 1 P, Ni3 shares edges with 9 Ni, and corners with 20 Ni (Ni–P/As–Ni 89 to 180°).", "The formation energy is relative to ferromagnetic fcc Ni, black As (not its usual form) and black P (measured enthalpies usually start from red P or else from white P, which lies higher).", "Another structure of this formula, one from Alexandria in space group C2/m, lies 55 meV per atom below the crystal. That structure has a formation energy of −0.264 eV per atom and 11.4 Å³ per atom, and is listed with 11 atoms in its primitive cell. On its own mesh of k-points, that structure's gap is zero in r²SCAN.", "No lower state came from starting with parallel or opposed spins."]}, "run_times": {"relaxation_and_ground_state": ["The learned potential PET-OMat, first guess at the structure, which DFT may not use (11 atoms): 6 s on 4 vCPUs (AMD EPYC).", "r²SCAN single point, 9 runs (11 atoms): from 16 s (288 k-points, light settings) to 56 s (288 k-points, spin-polarised, light settings) on 4 vCPUs (Intel Xeon), summing to 4.5 min.", "r²SCAN single point, 2 runs (spin-polarised, light settings): 12 s (11 atoms, 288 k-points) and 21 s (22 atoms, 144 k-points) on 16 vCPUs (Intel Xeon).", "r²SCAN relaxation (11 atoms, 300 k-points, 7 steps): 23 s on 16 vCPUs (Intel Xeon).", "r²SCAN single point with band energies (11 atoms, 432 k-points, bands at 299 k-points): 16 s on 16 vCPUs (Intel Xeon).", "Together these used 38 vCPU-minutes."]}}